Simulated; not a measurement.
{"formula": "Y3ScC2Te2", "space_group": "P3m1", "property": "plasma frequency and Fermi velocity", "method": {"name": "r²SCAN", "program": "The DFT code and BoltzTraP2 26.3.1", "known_error": "In our tests on 28 metals, its plasma frequencies missed the measured ones by 13% in the median and were mostly too high, most of all in the magnets Fe and FeSn, at 1.7 and 2.6 times the measured."}, "notes": ["BoltzTraP2 interpolated the bands from 1068 irreducible k-points. The sums over the Fermi surface are at 300 K, without spin–orbit coupling. The plasma frequency is Drude's, unscreened. All electrons are taken to have one mean free path λ, which isn't calculated. Correlations that make electrons heavier are left out."], "values": {"plasma_frequency_eV": 1.73, "rms_fermi_velocity_1e5_m_per_s": 4.54, "resistivity_times_mean_free_path_1e-16_ohm_m2": 79.4, "lowest_plasma_frequency_eV": 1.1, "highest_plasma_frequency_eV": 1.97, "resistivity_times_mean_free_path_along_best_axis_1e-16_ohm_m2": 62.4, "resistivity_times_mean_free_path_along_worst_axis_1e-16_ohm_m2": 174}, "structure": {"cell": {"a": 3.793, "c": 13.735}, "sites": [["Y", "1a", 0, 0, 0], ["Y", "1a", 0, 0, 0.3212], ["Y", "1b", "1/3", "2/3", 0.5131], ["Sc", "1b", "1/3", "2/3", 0.8198], ["C", "1c", "2/3", "1/3", 0.4175], ["C", "1c", "2/3", "1/3", 0.906], ["Te", "1a", 0, 0, 0.6749], ["Te", "1b", "1/3", "2/3", 0.1608]], "relaxed_in": "r²SCAN", "starting_structure": "a calculated one from the Open Quantum Materials Database"}, "ground_state": {"method": "r²SCAN", "program": "dft", "energy_above_hull_meV_per_atom": 38, "magnetic_order": "none"}, "notes_on_the_results": {"notes": ["The plasma frequency is 1.97 eV in the ab plane and 1.10 along c, with a root mean square of 1.73. On their own k-mesh, these sums have 0.12 states per eV and atom at the Fermi level.", "The resistivity times λ is 62.4 × 10⁻¹⁶ Ω m² in the ab plane and 174 along c, with a harmonic mean of 79.4."]}, "run_times": {"this_property": ["r²SCAN single point with band energies (8 atoms, 324 k-points, bands at 69 k-points): 20 s on 4 vCPUs (AMD EPYC).", "r²SCAN single point with band energies, 6 runs (8 atoms, 324 k-points): from 13 s (bands at 147 k-points) to 32 s (bands at 1,068 k-points) on 16 vCPUs (AMD EPYC), summing to 1.8 min.", "BoltzTraP2, band interpolation and Boltzmann transport, 4 runs (8 atoms, 6 bands): from 3 s (69 irreducible k-points) to 7 s (1,068 irreducible k-points) on 4 vCPUs (Intel Xeon), summing to 16 s.", "Together these used 32 vCPU-minutes."]}}